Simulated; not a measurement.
{"material": "amorphous Al₅₇Si₃₁Ge₁₂ oxide", "family": "silicate glasses and oxynitrides", "design": {"base": "Al", "second": "Si", "second_percent": 31, "third": "Ge", "third_percent": 12, "fourth": null, "fourth_percent": 0, "nitrogen": 0}, "nominal_atomic_percent": {"Al": 20.99, "Ge": 4.42, "O": 63.17, "Si": 11.42}, "method": "One cell of this glass, which learned potentials quenched from the melt and DFT then relaxed. One cell's values scatter about the glass's. Springs kept the hot anions from pairing. So fast a quench leaves more disorder than a real glass has, and the composition may really crystallise or unmix. VASP then calculated the cells in r²SCAN+rVV10 at one k-point, without spin. A cell counts as relaxed if no force is over 0.15 eV/Å. A learned potential proposes how the ions follow a strain or a field, and directions in which it slides are pinned. That can leave one cell's modulus a fifth too high. The moduli are Voigt's averages, an upper bound. Neighbours are counted within 1.32 times the cation's usual distance to its three nearest anions, and their means are over the cations. The mean bond length averages each kind of bond's median. The formation energy is from the elements' crystals and molecules, whose runs had their own cutoff and k-meshes, with no correction. The electrons' responses are plain r²SCAN's. The spectrum is of independent electrons on a finer mesh, with the empty bands raised by HSE06's shift. Tauc's line is fitted where α is 30,000 to 200,000 per cm, and no gap is given where it ends well below the cells' lowest transitions. The index is at 633 nm, from ε∞ in a finite field, with that spectrum's dispersion.", "check_against_measurements": {"summary": "Against measurements on dense films and bulk glasses of oxides and oxynitrides, this method's mean error, and its root-mean-square error in a change, were: density 1% low and 5% (45 cases); Young's modulus 18% low and 21% (29 cases); index 1% high and 3% (34 cases); dielectric constant κ 3% low and 37% (76 cases); Tauc gap 13% low and 23% (31 cases, and 1 with no value). Over amorphous materials of all sorts, they were 1% high and 2% for 50 bond lengths, and 1% high and 13% for 53 coordination numbers. No formation energy or thermal conductivity was compared.", "properties": {"density": {"bar": "met", "least_change_taken_as_resolved": "12%"}, "Young's modulus": {"bar": "missed, with an error in a change of 21% (23% among films), against a bar of 11% and 64% for predicting no change", "least_change_taken_as_resolved": "26%"}, "refractive index": {"bar": "missed, with an error in a change of 4.1% among films, against a bar of 3.5% and 19% for predicting no change", "least_change_taken_as_resolved": "7%"}, "dielectric constant κ": {"bar": "missed, with an error in a change of 37% (45% among films), against a bar of 15% and 90% for predicting no change", "least_change_taken_as_resolved": "57%"}, "Tauc gap": {"bar": "missed, with an error in a change of 23%, against a bar of 9% and 39% for predicting no change", "least_change_taken_as_resolved": "26%"}, "mean bond length": {"bar": "missed, with an error in a change of 2.7% among films, against a bar of 2% and 22% for predicting no change", "least_change_taken_as_resolved": "4%"}, "mean coordination number": {"bar": "missed, with an error in a change of 13% (15% among films), against a bar of 10% and 69% for predicting no change", "least_change_taken_as_resolved": "17%"}}}, "atoms_in_the_cell": {"Al": 20, "Ge": 5, "O": 62, "Si": 11}, "density_g_per_cm3": 3.189, "youngs_modulus_gpa": 121.119, "mean_coordination": 4.444, "mean_bond_length_angstrom": 1.758, "formation_energy_ev_per_atom": -2.882, "bulk_modulus_gpa": 84.709, "shear_modulus_gpa": 47.998, "failures": [], "structure_from_the_learned_potential": {"cubic_cell_side_angstrom": 10.499, "positions_angstrom": {"Al": [[7.825, 3.903, 5.471], [6.942, 5.105, 10.077], [1.185, 6.968, 8.514], [7.05, 5.476, 2.99], [4.85, 6.904, 4.828], [1.22, 7.924, 0.866], [8.958, 7.744, 9.549], [7.208, 8.221, 7.1], [0.673, 1.65, 6.849], [2.783, 6.165, 6.521], [8.77, 5.395, 7.615], [1.659, 0.794, 3.781], [3.002, 2.569, 1.056], [2.467, 8.803, 5.826], [3.893, 2.424, 6.809], [2.572, 5.079, 10.408], [5.531, 9.439, 5.191], [10.201, 9.511, 7.308], [7.974, 2.607, 9.44], [4.919, 2.608, 9.468]], "Ge": [[5.027, 0.234, 1.499], [1.932, 0.005, 9.519], [5.558, 5.106, 7.526], [1.139, 4.156, 7.862], [3.239, 8.734, 2.981]], "O": [[2.028, 7.682, 2.393], [4.879, 3.53, 7.779], [2.844, 1.803, 2.821], [0.981, 3.932, 9.712], [6.894, 10.386, 5.614], [8.069, 7.019, 8.098], [4.504, 5.717, 6.242], [7.191, 1.088, 9.832], [1.288, 9.477, 0.157], [3.587, 3.586, 10.178], [5.318, 1.047, 3.08], [6.29, 9.743, 0.921], [6.128, 7.798, 5.724], [5.726, 5.887, 9.033], [10.343, 3.119, 7.294], [8.199, 6.384, 0.096], [8.598, 0.114, 1.527], [7.085, 5.002, 6.677], [10.426, 6.817, 4.603], [1.698, 1.597, 10.481], [3.617, 9.737, 1.611], [3.791, 5.825, 1.053], [6.337, 5.12, 1.372], [9.605, 1.941, 9.621], [5.288, 5.894, 3.415], [4.69, 1.228, 7.975], [2.265, 2.651, 7.425], [9.422, 0.51, 6.65], [1.667, 6.668, 10.204], [8.708, 0.998, 4.077], [0.01, 5.71, 8.001], [7.412, 4.1, 3.856], [2.498, 5.352, 8.199], [0.417, 0.443, 2.672], [9.408, 9.052, 3.643], [2.283, 7.711, 7.309], [10.265, 2.919, 1.406], [10.25, 5.502, 1.613], [0.647, 9.017, 5.799], [3.106, 7.288, 5.035], [1.5, 5.082, 5.901], [2.552, 9.787, 4.224], [0.329, 4.236, 3.756], [7.677, 2.337, 6.137], [5.994, 9.229, 7.987], [4.259, 2.448, 5.094], [1.304, 1.4, 5.298], [4.48, 3.565, 2.511], [8.292, 4.329, 8.973], [9.285, 4.907, 5.823], [4.073, 9.729, 6.341], [8.838, 8.499, 6.23], [8.239, 9.277, 9.677], [1.006, 0.205, 8.003], [10.409, 8.249, 8.566], [4.414, 1.494, 0.433], [4.868, 8.555, 3.758], [3.482, 9.798, 9.033], [9.922, 7.873, 0.846], [8.189, 6.72, 2.744], [1.978, 4.069, 1.553], [6.41, 3.361, 9.999]], "Si": [[4.296, 2.261, 3.517], [9.108, 6.62, 1.452], [0.467, 4.18, 2.154], [4.64, 10.073, 7.913], [0.154, 5.256, 5.009], [8.168, 0.907, 5.614], [4.804, 5.106, 1.992], [7.661, 10.333, 0.209], [9.892, 8.297, 4.968], [0.31, 2.589, 10.393], [9.395, 0.055, 2.932]]}}, "structure_relaxed_by_dft": {"cubic_cell_side_angstrom": 10.469, "positions_angstrom": {"Al": [[7.805, 3.892, 5.459], [6.921, 5.094, 10.054], [1.195, 6.951, 8.494], [7.025, 5.451, 2.985], [4.839, 6.883, 4.812], [1.205, 7.901, 0.873], [8.942, 7.719, 9.522], [7.191, 8.186, 7.089], [0.668, 1.641, 6.831], [2.781, 6.157, 6.503], [8.747, 5.378, 7.594], [1.67, 0.796, 3.77], [3.001, 2.562, 1.056], [2.457, 8.789, 5.809], [3.875, 2.408, 6.787], [2.569, 5.067, 10.349], [5.523, 9.406, 5.177], [10.168, 9.484, 7.298], [7.944, 2.602, 9.398], [4.904, 2.592, 9.436]], "Ge": [[5.019, 0.209, 1.479], [1.925, 0.007, 9.506], [5.537, 5.093, 7.512], [1.131, 4.143, 7.836], [3.228, 8.684, 2.976]], "O": [[1.993, 7.642, 2.405], [4.863, 3.513, 7.752], [2.852, 1.784, 2.807], [0.968, 3.928, 9.687], [6.876, 10.36, 5.593], [8.053, 6.991, 8.08], [4.488, 5.704, 6.221], [7.148, 1.085, 9.781], [1.272, 9.458, 0.179], [3.578, 3.576, 10.144], [5.321, 1.026, 3.063], [6.284, 9.682, 0.901], [6.116, 7.765, 5.716], [5.703, 5.887, 9.016], [10.3, 3.108, 7.257], [8.176, 6.363, 0.1], [8.569, 0.137, 1.511], [7.064, 4.989, 6.657], [10.397, 6.804, 4.577], [1.69, 1.6, 10.464], [3.613, 9.673, 1.594], [3.768, 5.818, 1.044], [6.321, 5.107, 1.367], [9.569, 1.924, 9.583], [5.268, 5.858, 3.412], [4.666, 1.217, 7.957], [2.255, 2.643, 7.424], [9.402, 0.513, 6.629], [1.649, 6.65, 10.185], [8.685, 1.022, 4.065], [0.015, 5.697, 7.976], [7.397, 4.066, 3.838], [2.5, 5.353, 8.194], [0.421, 0.466, 2.663], [9.383, 9.04, 3.619], [2.282, 7.698, 7.287], [10.205, 2.92, 1.401], [10.227, 5.503, 1.621], [0.645, 9.0, 5.783], [3.091, 7.271, 5.012], [1.504, 5.069, 5.886], [2.552, 9.761, 4.209], [0.318, 4.214, 3.754], [7.647, 2.338, 6.147], [5.983, 9.192, 7.969], [4.266, 2.445, 5.079], [1.331, 1.398, 5.292], [4.471, 3.544, 2.483], [8.272, 4.321, 8.951], [9.255, 4.904, 5.808], [4.061, 9.699, 6.323], [8.806, 8.48, 6.208], [8.24, 9.263, 9.619], [1.006, 0.203, 7.983], [10.39, 8.223, 8.542], [4.4, 1.479, 0.426], [4.864, 8.516, 3.749], [3.469, 9.755, 9.02], [9.881, 7.866, 0.846], [8.152, 6.71, 2.753], [1.97, 4.043, 1.556], [6.386, 3.358, 9.971]], "Si": [[4.305, 2.245, 3.501], [9.075, 6.61, 1.46], [0.461, 4.166, 2.151], [4.626, 10.033, 7.9], [0.156, 5.248, 4.994], [8.143, 0.915, 5.603], [4.784, 5.091, 1.977], [7.643, 10.306, 0.189], [9.861, 8.285, 4.948], [0.297, 2.579, 10.365], [9.367, 0.078, 2.914]]}}, "run_times": ["melt and quench on the learned potential PET-MAD-S 1.6 (with VASP's single points, to correct its pressure), 6 runs (98 to 103 atoms): 4,988 to 10,825 s each on 4 vCPUs (AMD EPYC).", "r²SCAN+rVV10 relaxation in VASP, 6 runs (98 to 103 atoms): 311 to 520 s each on 16 vCPUs (AMD EPYC).", "r²SCAN response to a field in VASP, 4 runs (98 to 103 atoms): 432 to 952 s each on 16 vCPUs (AMD EPYC, Intel Xeon).", "r²SCAN+rVV10 force constants in VASP, 4 runs (98 to 103 atoms): 639 to 1,505 s each on 16 vCPUs (AMD EPYC).", "r²SCAN+rVV10 elastic constants in VASP, 6 runs (98 to 103 atoms): 835 to 2,206 s each on 16 vCPUs (AMD EPYC).", "HSE06 levels in VASP, 4 runs (98 to 103 atoms): 96 to 212 s each on 16 vCPUs (AMD EPYC).", "r²SCAN optical spectrum in VASP, 4 runs (98 to 103 atoms): 315 to 493 s each on 16 vCPUs (AMD EPYC, Intel Xeon)."]}